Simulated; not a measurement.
{"formula": "BaV12S16", "space_group": "Cm", "property": "effective masses", "method": {"name": "r²SCAN without spin–orbit coupling or phonons, as the bare bands' conductivity masses, averaged over each edge's carriers at 300 K", "program": "The DFT code and BoltzTraP2 26.3.1"}, "notes": ["A carrier's mass is the harmonic mean over directions.", "The distance to the next band is the least at one k-point, among the states within 0.1 eV of the edge.", "The masses are averaged over magnetic domains.", "A density-of-states mass is that of one band with both spins which would hold as many carriers.", "The moments are held in their order, which a real crystal may have lost at 300 K. Another order, even of nearly the same energy, can halve or double a heavy mass.", "The calculated cell is nearly 2 copies of a smaller one. That folds the bands, so the next band can be the same one, brought from another wavevector.", "The remaining notes are on the crystal's structure and ground state.", "r²SCAN can choose the wrong magnetic order, or give one to a crystal that really has none."], "caution": "Some of these results are doubtful; see the notes after them.", "values": {"electron_mass_mₑ": 8.8, "electron_masses_by_direction_mₑ": {"along c": 4.8, "along b": 9.4, "normal to the bc plane": 38}, "electron_density_of_states_mass_mₑ": 6.5, "effective_density_of_conduction_states_at_300_K_per_cm3": 4.1e+20, "distance_to_the_next_conduction_band_of_its_spin_eV": 0.06, "distance_to_the_conduction_bottom_of_the_other_spin_eV": 0.04, "hole_mass_mₑ": 5.0, "hole_masses_by_direction_mₑ": {"along b": 2.8, "at 8° from a": 5.1, "at 8° from the normal to the ab plane": 21}, "hole_density_of_states_mass_mₑ": 3.8, "effective_density_of_valence_states_at_300_K_per_cm3": 1.9e+20, "distance_to_the_next_valence_band_of_its_spin_eV": 0.06, "distance_to_the_valence_top_of_the_other_spin_eV": 0.03}, "structure": {"cell": {"a": 18.574, "b": 6.929, "c": 9.349, "beta": 119.55}, "sites": [["Ba", "2a", 0.0006, 0, 0.0023], ["V", "2a", 0.0643, 0, 0.4818], ["V", "2a", 0.1804, 0, 0.8755], ["V", "2a", 0.2579, 0, 0.6469], ["V", "2a", 0.5635, 0, 0.4784], ["V", "2a", 0.6766, 0, 0.8737], ["V", "2a", 0.7554, 0, 0.6407], ["V", "4b", 0.2457, 0.2534, 0.3611], ["V", "4b", 0.3182, 0.2468, 0.1246], ["V", "4b", 0.4359, 0.2494, 0.5146], ["S", "2a", 0.0244, 0, 0.6901], ["S", "2a", 0.1568, 0, 0.359], ["S", "2a", 0.3233, 0, 0.9529], ["S", "2a", 0.3338, 0, 0.3331], ["S", "2a", 0.524, 0, 0.6884], ["S", "2a", 0.6547, 0, 0.3542], ["S", "2a", 0.82, 0, 0.9514], ["S", "2a", 0.8342, 0, 0.3314], ["S", "4b", 0.1658, 0.2496, 0.6671], ["S", "4b", 0.1738, 0.2492, 0.0478], ["S", "4b", 0.3482, 0.251, 0.6509], ["S", "4b", 0.4754, 0.2505, 0.302]], "relaxed_in": "r²SCAN", "starting_structure": "a calculated one from the Materials Project"}, "ground_state": {"method": "r²SCAN", "program": "dft", "energy_above_hull_meV_per_atom": 7, "magnetic_order": "ferrimagnetic"}, "notes_on_the_results": {"notes": ["The gap of these bands, 0.36 eV, is well under HSE06's, 1.35, but HSE06 can overstate the gaps of such compounds, so either may be the nearer.", "The real crystal may be a metal, without these band edges.", "The remaining notes are on the crystal's structure and ground state.", "Its opposed V moments are equal, as in an antiferromagnet, and it counts as ferrimagnetic only because no symmetry relates their sites.", "In its magnetic order, a distortion strains the crystal by up to 0.5% and shifts atoms by up to 0.03 Å, which is averaged out in the structure that is given.", "Without a U, the gap in r²SCAN of a compound with moments on an open d shell can be several times too narrow."], "on_the_method": {"known_error": "We have no test on magnets or on bands as narrow as its electrons' and holes', whose masses depend strongly on the functional, and whose real carriers often hop as small polarons."}}, "run_times": {"this_property": ["r²SCAN single point with band energies, 4 runs (29 atoms, 80 k-points, spin-polarised): from 2.2 min (bands at 61 k-points) to 5.5 min (bands at 320 k-points) on 16 vCPUs (AMD EPYC), summing to 15 min.", "BoltzTraP2, band interpolation and Boltzmann transport (29 atoms, 20 bands, 319 irreducible k-points): 10 s on 4 vCPUs (Intel Xeon).", "Together these used 4.1 vCPU-hours."]}}